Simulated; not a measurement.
{"formula": "BaIr2Ga3", "space_group": "Cmcm", "property": "Bader charges", "method": {"name": "r²SCAN, with Bader's analysis of the density", "program": "our DFT code", "known_error": "In our tests on over 100 crystals, our DFT code's and VASP's mean charges of an element differed by 0.01 e in the median, and by about 0.3 e at most, in perchlorates, where our DFT code's match a calculation with all the electrons."}, "notes": ["A Bader charge is not an oxidation state: in a salt it's usually smaller, and in an alloy it also counts how the atoms share the space.", "Our own script averages the atoms' charges, and gives any maximum of the density on a bond between two like atoms of a non-metal or metalloid to those atoms.", "Electrons between the atoms, as in an electride, count as an atom's unless the density has a maximum there.", "The values leave out spin–orbit coupling."], "structure": {"cell": {"a": 10.651, "b": 7.756, "c": 5.681}, "sites": [["Ba", "4c", 0, 0.1518, 0.25], ["Ir", "8e", 0.3081, 0, 0], ["Ga", "4c", 0, 0.5771, 0.25], ["Ga", "8g", 0.1992, 0.7803, 0.25]], "relaxed_in": "r²SCAN", "starting_structure": "a calculated one from the Open Quantum Materials Database"}, "values": {"mean_charges_e": {"Ba": 1.22, "Ir": -1.1, "Ga": 0.33}, "mean_basin_volumes_Å3": {"Ba": 25.6, "Ir": 22.5, "Ga": 15.6}}, "ground_state": {"method": "r²SCAN", "program": "our DFT code", "energy_above_hull_meV_per_atom": 0, "magnetic_order": "none"}, "run_times": {"this_property": ["Our DFT code, r²SCAN single point with Bader charges (12 atoms, 420 k-points): 10 s on 16 vCPUs (AMD EPYC)."]}}